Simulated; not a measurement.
{"formula": "Ca2ScPt7P3", "space_group": "I-4m2", "property": "relaxed structure and formation energy", "method": {"name": "r²SCAN", "program": "our DFT code", "known_error": "On compounds other than oxides and halides in our tests, it missed measured formation enthalpies by 0.06 eV per atom and volumes by 1.6% on average. Its competing phases and elements may have used any of our builds. Put on one zero, their energies agreed within 0.13 meV per atom in nine of ten, but about one magnetic run in fifty ended in another state."}, "notes": ["A learned potential took the relaxation's first steps, and DFT finished it. No distortion of lower symmetry was looked for, except any that an order of spins or orbitals brings, so the crystal may be unstable against one.", "The values with spin–orbit coupling rest on a further run, with no atom moved. All the others leave it out. In our tests on six compounds, our DFT code and VASP differed by 0.01 eV per atom on average in the coupling's effect on the formation energy.", "The hull is built from a list of measured and predicted phases of these elements, in the same method. Most of those were relaxed by a learned potential and then loosely by DFT, which in a few left the potential's cell as it was.", "In our tests the cohesive energies of 22 transition metals missed by 0.4 eV per atom on average, and a compound carries its elements' errors in proportion.", "The states at the Fermi level are averaged over about 0.1 eV.", "A label such as Pt1 counts that element's sites, in the structure's order.", "Our list of phases has no other structure of this formula, so none was compared.", "The relaxed crystal is itself among the listed phases, one from the Materials Project."], "values": {"formation_energy_eV_per_atom": -1.152, "energy_above_hull_meV_per_atom": 0, "cohesive_energy_eV_per_atom": 5.62, "band_gap_eV": 0.0, "states_at_fermi_level_per_eV_per_atom": 0.29, "unenhanced_sommerfeld_coefficient_mJ_per_K2_per_mol_of_atoms": 0.69, "density_g_per_cm3": 11.87, "volume_Å3_per_atom": 17.04, "magnetic_order": "none", "formation_energy_with_spin_orbit_eV_per_atom": -1.121, "band_gap_with_spin_orbit_eV": 0.0, "states_at_fermi_level_with_spin_orbit_per_eV_per_atom": 0.3, "dimensions_of_bonding": 3, "is_polar": false, "nearest_neighbours_Å": {"Pt–P": 2.29, "Pt–Pt": 2.83, "Sc–Pt": 2.83, "Ca–P": 3.02}, "neighbours": {"Ca": "6 P (2 at 3.02 and 4 at 3.10 Å) and 4 Pt at 3.06 Å [CaP₆ trigonal prism]", "Sc": "12 Pt (4 at 2.83 and 8 at 2.86 Å) [cuboctahedron]", "Pt1": "8 Pt (4 at 2.83 and 4 at 2.86 Å) and 4 Sc at 2.86 Å [cuboctahedron]", "Pt2": "3 P (1 at 2.29 and 2 at 2.33 Å) [PtP₃ trigonal plane]", "Pt3 and Pt4": "2 P at 2.41 to 2.43 Å (112 to 114° apart), 2 Sc at 2.83 to 2.86 Å and 6 Pt at 2.83 to 2.86 Å", "P1": "4 Pt at 2.33 Å and 4 Ca at 3.02 Å", "P2": "5 Pt (1 at 2.29, 2 at 2.41 and 2 at 2.43 Å) and 4 Ca at 3.10 Å"}, "lowest_mixture_of_other_formulas": [{"formula": "ScPt3", "space_group": "Pm-3m", "share_of_atoms": 0.308, "formation_energy_eV_per_atom": -1.119, "structure_is_from": "the Materials Project"}, {"formula": "CaPt3P", "space_group": "P4/nmm", "share_of_atoms": 0.269, "formation_energy_eV_per_atom": -0.967, "structure_is_by_analogy": true}, {"formula": "CaPtP", "space_group": "Pmc2_1", "share_of_atoms": 0.254, "formation_energy_eV_per_atom": -1.29, "structure_is_from": "the Materials Project"}, {"formula": "CaPt4P6", "space_group": "C2/c", "share_of_atoms": 0.169, "formation_energy_eV_per_atom": -0.937, "structure_is_by_analogy": true}], "energy_above_that_mixture_meV_per_atom": -61}, "structure": {"cell": {"a": 4.041, "c": 27.132}, "sites": [["Ca", "4e", 0, 0, 0.1673], ["Sc", "2a", 0, 0, 0], ["Pt", "2b", 0, 0, 0.5], ["Pt", "4e", 0, 0, 0.2926], ["Pt", "4f", 0, 0.5, 0.0733], ["Pt", "4f", 0, 0.5, 0.5747], ["P", "2c", 0, 0.5, 0.25], ["P", "4e", 0, 0, 0.3768]], "relaxed_in": "r²SCAN", "before_relaxation": {"source": "a calculated one from the Materials Project", "space_group": "I-4m2", "cell": {"a": 4.068, "c": 27.511}, "sites": [["Ca", "4e", 0, 0, 0.1666], ["Sc", "2a", 0, 0, 0], ["Pt", "2b", 0, 0, 0.5], ["Pt", "4e", 0, 0, 0.2934], ["Pt", "4f", 0, 0.5, 0.0727], ["Pt", "4f", 0, 0.5, 0.5743], ["P", "2c", 0, 0.5, 0.25], ["P", "4e", 0, 0, 0.3771]]}}, "notes_on_the_results": {"notes": ["Through its 6 P, Ca shares faces with 2 Ca, edges with 2 Ca and 9 Pt, and corners with 8 Ca (Ca–P–Ca 123 to 134°) and 10 Pt. Through its 3 P, Pt2 shares edges with 5 Ca, and corners with 2 Ca and 10 Pt (Pt–P–Pt 104 to 124°). Through their 2 P, Pt3 and Pt4 each share edges with 2 Ca, and corners with 4 Ca and 8 Pt (Pt–P–Pt 72 to 124°). That count leaves out Sc.", "The formation energy is relative to fcc Ca, hcp Sc (ferromagnetic in r²SCAN, unlike the real metal; the moments lower that metal by about 40 meV per Sc atom), fcc Pt and black P (measured enthalpies usually start from red P or else from white P, which lies higher).", "No lower state came from starting with parallel spins."]}, "run_times": {"relaxation_and_ground_state": ["The learned potential PET-MAD, first guess at the structure, which DFT may not use (13 atoms): 10 s on 4 vCPUs (Intel Xeon).", "Our DFT code, r²SCAN single point, 5 runs (13 atoms): from 13 s (144 k-points, spin-polarised, light settings) to 44 s (400 k-points) on 4 vCPUs, summing to 1.8 min.", "Our DFT code, r²SCAN relaxation (13 atoms, 243 k-points, 5 steps): 24 s on 4 vCPUs (Intel Xeon 6975P-C).", "Our DFT code, r²SCAN single point with band energies (13 atoms, 200 k-points, bands at 106 k-points): 76 s on 4 vCPUs (Intel Xeon 6975P-C).", "Our DFT code, r²SCAN single point with density of states (13 atoms, 147 k-points, 1,176-point k-mesh for the density of states): 36 s on 4 vCPUs (Intel Xeon 6975P-C).", "Our DFT code, r²SCAN+SOC single point with density of states (13 atoms, 147 k-points, 1,176-point k-mesh for the density of states): 1.7 min on 4 vCPUs (Intel Xeon 6975P-C).", "Together these used 24 vCPU-minutes."]}}